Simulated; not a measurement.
{"formula": "LaSb5O12", "space_group": "R-3m", "property": "point defect", "of": {"defect": "Cl on O's site", "site": ["O", "18h", 0.1316, 0.8684, 0.7167]}, "method": {"name": "HSE06 supercell at one k-point, with the atoms held where r²SCAN left them after a search in PBEsol, and corrected for its size", "program": "VASP 6.6.1, with our DFT code for the band gap and the permittivities, and pydefect 0.10.1 for the correction", "known_error": "Twenty donors' levels were 0.13 eV from measured ones on average, but the eight deeper than 0.1 eV were 0.3 off and the worst 1.2."}, "notes": ["Charges from +1 to −1 were calculated, in a supercell of 72 atoms whose images lie 10.1 Å apart. There, at one mean-value k-point, away from Γ, VASP relaxed nine defect structures with PBEsol, and then, with r²SCAN, the best at each charge that the defect held. A relaxation stops, often at its first step in the second functional, once it is predicted to gain under 4 meV more in the first or 8 meV in the second, and that gain is counted. One that runs out of steps may have up to 50 meV left. The size correction (after Kumagai and Oba) uses a static permittivity of 11.0 to 12.7 by axis. Of two sites it is on the one that is lowest at a charge of +1, by 0.45 eV in PBEsol. Its other charges were started only there, and on another site its levels may differ.", "VASP then ran HSE06 on three of the defect's structures and on the perfect cell, with the atoms held. Those are the states that were stable in r²SCAN or might become so, and the hybrid hasn't tested any other charge. The valence-band top is the perfect cell's highest level, moved by r²SCAN's step from its k-point to the true top, and the gap of 4.7 eV is HSE06's by our DFT code. These values leave out spin–orbit coupling, which hardly changes the ground state's gap.", "Only the nearest neighbours are listed, so longer bonds may be left out.", "The remaining notes are on the crystal's structure and ground state.", "The gap in r²SCAN is typically 20 to 30% too narrow, by our tests."], "caution": "Some of these results are doubtful; see the notes after them.", "values": {"host_band_gap_eV": 4.7, "stable_charges": [1, -1], "transition_levels": [{"charges": "+1/-1", "above_valence_band_eV": 3.5, "below_conduction_band_eV": 1.2}]}, "structure": {"cell": {"a": 7.306, "c": 16.551}, "sites": [["La", "3a", 0, 0, 0], ["Sb", "6c", 0, 0, 0.3476], ["Sb", "9d", 0.5, 0, 0.5], ["O", "18h", 0.1247, 0.8753, 0.1338], ["O", "18h", 0.1316, 0.8684, 0.7167]], "relaxed_in": "r²SCAN", "starting_structure": "a measured one from the Crystallography Open Database"}, "ground_state": {"method": "r²SCAN", "program": "our DFT code", "energy_above_hull_meV_per_atom": 0, "magnetic_order": "none"}, "notes_on_the_results": {"notes": ["As the Fermi level rises through the gap, the defect's charge goes from +1 to −1. (+1/−1) lies 3.50 eV above the valence-band top and 1.20 eV below the conduction-band bottom. It takes more than one electron at once (negative U), and there the charge 0 lies 0.24 eV higher.", "Counting from the valence-band top, the study from r²SCAN's energies, in the same gap, has (+1/−1) at 3.45 eV.", "At a charge of +1, it has 2 Sb at 2.47 to 2.63 Å, 6 O at 2.90 to 3.01 Å and 1 La at 2.91 Å, where O had 2 Sb at 1.98 Å, 5 O at 2.63 to 3.04 Å and 1 La at 2.68 Å, and lies 0.4 Å off the site, and one Sb atom has moved 0.9 Å away from the defect's site. At a charge of −1, it has 1 Sb at 2.36 Å and 2 O at 2.60 to 2.77 Å, where O had 2 Sb at 1.98 Å (of which 1 Sb is now 3.06 Å away), and lies 1.3 Å off the site, and one Sb atom has moved 1.0 Å away from the defect's site.", "HSE06 often makes so wide a gap too narrow, by a few tenths of an eV or, in the widest, by over 2 eV, so levels may lie further from one edge or both than is given, and one just inside the true gap may be missed."]}, "run_times": {"this_property": ["Our DFT code, r²SCAN single point (18 atoms, 50 k-points): 13 s on 4 vCPUs (Intel Xeon).", "Our DFT code, HSE06 single point with band energies (18 atoms, 3×3×3 k-mesh, bands at 5 k-points): 63 s on 16 vCPUs (AMD EPYC).", "Our DFT code, r²SCAN single point with band energies (18 atoms, 80 k-points, bands at 4 k-points): 18 s on 4 vCPUs (Intel Xeon).", "Our DFT code, r²SCAN DFPT Γ-point phonons, permittivity and Born charges with their ground state (18 atoms, 50 k-points, further k-points of its own for the field's response): 37 s on 16 vCPUs (AMD EPYC).", "pydefect, finite-size charge corrections, 10 runs: 2 to 3 s each on 4 vCPUs (AMD EPYC), summing to 26 s.", "Its runs, timed or not, include those on the perfect crystal, and the semilocal search for the defect's structures."]}}